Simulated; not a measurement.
{"formula": "C17H14O4", "space_group": "P-1", "property": "electric field gradients and quadrupole couplings", "method": {"name": "r²SCAN+rVV10", "program": "dft", "known_error": "In our tests on 74 crystals, 83 quadrupole couplings of various elements lay typically 10% from the measured ones, and within 25% four times in five, though small ones can be far off."}, "notes": ["The gradients are for atoms at rest. Vzz is the tensor's principal value of largest size. A coupling is the size of eQVzz/h, for the isotope's tabulated quadrupole moment Q (Stone, IAEA, INDC(NDS)-0833, 2021). A site's number counts its element's sites in the structure's order.", "Our tests had no ²H. Where water or a CH₃, NH₃ or NH₄ group turns, a measured coupling is an average, and can be far smaller."], "caution": "Some of these results are doubtful; see the notes after them.", "structure": {"cell": {"a": 6.07, "b": 7.194, "c": 14.255, "alpha": 87.57, "beta": 88.35, "gamma": 79.55}, "sites": [["C", "2i", 0.0114, 0.0861, 0.2267], ["C", "2i", 0.0377, 0.2697, 0.1808], ["C", "2i", 0.0705, 0.6237, 0.097], ["C", "2i", 0.1351, 0.4103, 0.8655], ["C", "2i", 0.1507, 0.5851, 0.8253], ["C", "2i", 0.2082, 0.7827, 0.2927], ["C", "2i", 0.2134, 0.9623, 0.262], ["C", "2i", 0.2426, 0.3069, 0.1445], ["C", "2i", 0.2374, 0.4229, 0.5984], ["C", "2i", 0.2402, 0.9138, 0.5426], ["C", "2i", 0.2599, 0.4811, 0.1022], ["C", "2i", 0.2762, 0.8418, 0.0223], ["C", "2i", 0.2707, 0.6061, 0.5824], ["C", "2i", 0.358, 0.4602, 0.354], ["C", "2i", 0.3892, 0.6486, 0.3344], ["C", "2i", 0.4093, 0.2972, 0.6419], ["C", "2i", 0.4687, 0.6627, 0.6054], ["H", "2i", 0.0508, 0.7332, 0.2853], ["H", "2i", 0.0859, 0.3787, 0.5769], ["H", "2i", 0.1468, 1.0169, 0.5901], ["H", "2i", 0.2033, 0.4154, 0.3371], ["H", "2i", 0.2367, 0.9872, 0.9953], ["H", "2i", 0.2772, 0.2949, 0.8665], ["H", "2i", 0.2538, 0.9713, 0.4712], ["H", "2i", 0.3086, 0.6117, 0.7951], ["H", "2i", 0.3407, 0.7493, 0.9653], ["H", "2i", 0.3668, 0.0192, 0.264], ["H", "2i", 0.3926, 0.1991, 0.1494], ["H", "2i", 0.3989, 0.8287, 0.078], ["H", "2i", 0.4204, 0.5067, 0.0751], ["H", "2i", 0.3859, 0.1539, 0.6585], ["O", "2i", 0.0698, 0.798, 0.0587], ["O", "2i", 0.1287, 0.7532, 0.542], ["O", "2i", 0.1772, 0.9556, 0.7628], ["O", "2i", 0.46, 0.8478, 0.5781]], "relaxed_in": "r²SCAN+rVV10", "starting_structure": "a measured one from the Crystallography Open Database"}, "values": {"sites": {"C1": {"Vzz_1e21_V_per_m2": 4.34, "asymmetry": 0.22}, "C2": {"Vzz_1e21_V_per_m2": 2.0, "asymmetry": 0.27}, "C3": {"Vzz_1e21_V_per_m2": -3.71, "asymmetry": 0.09}, "C4": {"Vzz_1e21_V_per_m2": 2.14, "asymmetry": 0.38}, "C5": {"Vzz_1e21_V_per_m2": 3.46, "asymmetry": 0.06}, "C6": {"Vzz_1e21_V_per_m2": 4.08, "asymmetry": 0.3}, "C7": {"Vzz_1e21_V_per_m2": 2.09, "asymmetry": 0.43}, "C8": {"Vzz_1e21_V_per_m2": 3.26, "asymmetry": 0.05}, "C9": {"Vzz_1e21_V_per_m2": 1.99, "asymmetry": 0.35}, "C10": {"Vzz_1e21_V_per_m2": -4.94, "asymmetry": 0.98}, "C11": {"Vzz_1e21_V_per_m2": 1.8, "asymmetry": 0.28}, "C12": {"Vzz_1e21_V_per_m2": 4.65, "asymmetry": 0.17}, "C13": {"Vzz_1e21_V_per_m2": -3.6, "asymmetry": 0.41}, "C14": {"Vzz_1e21_V_per_m2": 1.91, "asymmetry": 0.11}, "C15": {"Vzz_1e21_V_per_m2": 2.07, "asymmetry": 0.28}, "C16": {"Vzz_1e21_V_per_m2": 2.78, "asymmetry": 0.15}, "C17": {"Vzz_1e21_V_per_m2": -3.39, "asymmetry": 0.57}, "H1": {"Vzz_1e21_V_per_m2": 2.74, "asymmetry": 0.03, "isotope": "2H", "quadrupole_coupling_size_MHz": 0.19, "highest_NQR_line_MHz": 0.144}, "H2": {"Vzz_1e21_V_per_m2": 2.86, "asymmetry": 0.07, "isotope": "2H", "quadrupole_coupling_size_MHz": 0.198, "highest_NQR_line_MHz": 0.152}, "H3": {"Vzz_1e21_V_per_m2": 2.57, "asymmetry": 0.08, "isotope": "2H", "quadrupole_coupling_size_MHz": 0.177, "highest_NQR_line_MHz": 0.136}, "H4": {"Vzz_1e21_V_per_m2": 2.88, "asymmetry": 0.07, "isotope": "2H", "quadrupole_coupling_size_MHz": 0.199, "highest_NQR_line_MHz": 0.153}, "H5": {"Vzz_1e21_V_per_m2": 2.73, "asymmetry": 0.1, "isotope": "2H", "quadrupole_coupling_size_MHz": 0.189, "highest_NQR_line_MHz": 0.146}, "H6": {"Vzz_1e21_V_per_m2": 2.93, "asymmetry": 0.07, "isotope": "2H", "quadrupole_coupling_size_MHz": 0.202, "highest_NQR_line_MHz": 0.155}, "H7": {"Vzz_1e21_V_per_m2": 2.6, "asymmetry": 0.06, "isotope": "2H", "quadrupole_coupling_size_MHz": 0.179, "highest_NQR_line_MHz": 0.137}, "H8": {"Vzz_1e21_V_per_m2": 2.83, "asymmetry": 0.03, "isotope": "2H", "quadrupole_coupling_size_MHz": 0.196, "highest_NQR_line_MHz": 0.148}, "H9": {"Vzz_1e21_V_per_m2": 2.74, "asymmetry": 0.09, "isotope": "2H", "quadrupole_coupling_size_MHz": 0.19, "highest_NQR_line_MHz": 0.146}, "H10": {"Vzz_1e21_V_per_m2": 2.82, "asymmetry": 0.09, "isotope": "2H", "quadrupole_coupling_size_MHz": 0.195, "highest_NQR_line_MHz": 0.151}, "H11": {"Vzz_1e21_V_per_m2": 2.81, "asymmetry": 0.07, "isotope": "2H", "quadrupole_coupling_size_MHz": 0.194, "highest_NQR_line_MHz": 0.149}, "H12": {"Vzz_1e21_V_per_m2": 2.72, "asymmetry": 0.08, "isotope": "2H", "quadrupole_coupling_size_MHz": 0.188, "highest_NQR_line_MHz": 0.145}, "H13": {"Vzz_1e21_V_per_m2": 2.92, "asymmetry": 0.09, "isotope": "2H", "quadrupole_coupling_size_MHz": 0.202, "highest_NQR_line_MHz": 0.156}, "H14": {"Vzz_1e21_V_per_m2": 2.83, "asymmetry": 0.1, "isotope": "2H", "quadrupole_coupling_size_MHz": 0.196, "highest_NQR_line_MHz": 0.151}, "O1": {"Vzz_1e21_V_per_m2": 17.1, "asymmetry": 0.61, "Vzz_axis": "at 31° to its shortest bond (to C)", "isotope": "17O", "quadrupole_coupling_size_MHz": 10.6, "highest_NQR_line_MHz": 2.98}, "O2": {"Vzz_1e21_V_per_m2": 16.5, "asymmetry": 0.89, "Vzz_axis": "at 38° to its shortest bond (to C)", "isotope": "17O", "quadrupole_coupling_size_MHz": 10.2, "highest_NQR_line_MHz": 2.76}, "O3": {"Vzz_1e21_V_per_m2": -16.6, "asymmetry": 0.03, "Vzz_axis": "at 90° to its shortest bond (to C)", "isotope": "17O", "quadrupole_coupling_size_MHz": 10.3, "highest_NQR_line_MHz": 3.09}, "O4": {"Vzz_1e21_V_per_m2": 17.2, "asymmetry": 0.95, "Vzz_axis": "at 38° to its shortest bond (to C)", "isotope": "17O", "quadrupole_coupling_size_MHz": 10.7, "highest_NQR_line_MHz": 2.85}}}, "ground_state": {"method": "r²SCAN+rVV10", "program": "dft", "energy_above_hull_meV_per_atom": 249, "magnetic_order": "none"}, "notes_on_the_results": {"notes": ["By Löwdin's projections, O1's p orbital along the axis of Vzz holds 1.25 electrons, and the two across it 1.72 each on average; O3's p orbital along the axis of Vzz holds 1.85 electrons, and the two across it 1.46 each on average; O4's p orbital along the axis of Vzz holds 1.25 electrons, and the two across it 1.72 each on average. These counts move charge from anions to cations, so they compare only between sites with like neighbours, and to about 0.03 electron. In our tests such counts followed large changes of a gradient, but not always those of about 10%.", "Where the asymmetry is near 1, Vzz's sign and axis say little.", "The remaining notes are on the crystal's structure and ground state.", "Its volume ends 8% smaller than in the measured structure from which it began. The calculation leaves out thermal and zero-point expansion.", "In our tests on crystals of molecules, so narrow a gap in r²SCAN+rVV10 was typically 25 to 40% narrower than HSE06's, which may itself be too narrow."]}, "run_times": {"this_property": ["r²SCAN+rVV10 single point with electric field gradients (70 atoms, 72 k-points): 26 s on 16 vCPUs (AMD EPYC).", "r²SCAN+rVV10 single point (70 atoms, 72 k-points): 49 s on 16 vCPUs (Intel Xeon).", "Together these used 20 vCPU-minutes."]}}